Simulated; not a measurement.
{"material": "amorphous Zr₀.₇Si₀.₃O₁.₂₂N₀.₅₂ on Ge", "family": "amorphous insulators on silicon, germanium and other cubic channels", "design": {"channel": "Ge", "host": "Zr", "guest": "Si", "share": 0.3, "nitrogen": 0.3}, "what": "one periodic stack of amorphous Zr₀.₇Si₀.₃O₁.₂₂N₀.₅₂ and Ge(001), with two interfaces", "formula": "Zr35Ge88N30O71Si15", "method": "A stack is periodic, with two abrupt interfaces on Ge(001), and has no native oxide, interlayer, hydrogen or fixed charge. The insulator has just enough extra anions to take the electrons of the faces' cut bonds. The insulator was melted and quenched between the faces by the learned potential PET-MAD, with every mass set to 25 u, under restraints that keep the channel whole, its back bonds free of anions, the anions apart and the film unpolarised. Then r²SCAN relaxed it for up to about eight steps at one k-point, with the channel's inner planes held, and lined up the two sides by the potentials at their atoms. The insulator's edges are medians over 6 cells of the glass alone, which PET-MAD quenched and r²SCAN relaxed. They are from PBE0 with 1/ε∞ of exact exchange, in one snapshot of PET-MAD's zero-point and 300 K vibrations. The channel's edges are HSE06's at r²SCAN's lattice, with the valence edge raised as spin–orbit coupling raises r²SCAN's. The code is our DFT code, but for the channel's lattice and spin–orbit shift and the glass's ε∞, which are VASP's.", "check_against_measurements": {"summary": "This method failed its check, against internal photoemission from one group on 12 channels and photoemission from seven groups on silicon. Between channels, a change in the insulator's conduction edge over the channel's valence edge was 0.68 eV off (root mean square), where 0.5 was allowed and predicting no change gives 0.70. A change of insulator was 0.69 eV off for electrons, against 0.64, and 0.87 for holes, against 0.92. Without silica, both were about twice as far off as predicting no change. Against internal photoemission, the conduction edges of insulators other than silica lay 0.5 eV too low on silicon, on average, and 0.5 eV too high on germanium. Barriers for holes were 0.7 eV too high on average, and Al₂O₃'s and HfO₂'s on silicon 0.9 to 2.3 eV too high. Nine of the alloy channels weren't compared, SiGe among them. The channel's gap, which the barrier for electrons subtracts, is unchecked, as are the density, the permittivity and the bonds.", "properties": {}}, "caveats": ["The potential feels no long-range field, and it sets where the ions near the interface end up, and so the interface's dipole. Melting eight pairs again in r²SCAN moved their mean barriers by up to 0.7 eV, and the standard errors leave that out.", "A stack has a gap if r²SCAN gives it over 0.3 eV at its one k-point. The others are averaged in, and the mean is unsound if they are the majority.", "By our own rule, a cell is partly crystallised if its cations' strongest Bragg peak is over half a perfect crystal's. Glassy ones have 0.15 to 0.4 of it, and some lie between.", "The hybrid's gaps of these glasses can miss those of real films by about 2 eV either way. Silica's is 9.9 eV against a measured 8.9 (Afanas'ev and Stesmans, 2000)."], "this_stack": {"electron_barrier_ev": 2.051, "hole_barrier_ev": 1.644, "r2scan_gap_at_one_k_point_ev": 0.434}, "mean_of_all_stacks": {"electron_barrier_ev": 2.101, "hole_barrier_ev": 1.594, "percent_with_a_gap": 50.0}, "partly_crystallised": false, "strongest_bragg_peak_of_the_cations": 0.188, "mean_atom_of_the_channel_faces": {"bonds_to_insulator_anions": 1.938, "bonds_to_insulator_cations": 0.125, "bonds_along_the_face": 0.125, "share_with_under_four_bonds": 0.062}, "largest_force_left_ev_angstrom": 0.061, "quench_ps": 13.8, "structure_from_learned_potential": {"lattice_angstrom": [[11.361, 0.0, 0.0], [0.0, 11.361, 0.0], [0.0, 0.0, 32.329]], "sites_fractional": [["Ge", 0.0078, 0.0287, 0.4336], ["Ge", 0.2268, 0.2356, 0.4411], ["Ge", 0.0491, 0.518, 0.4447], ["Ge", 0.2342, 0.7521, 0.4354], ["Ge", 0.5347, 0.0468, 0.4399], ["Ge", 0.6922, 0.209, 0.4495], ["Ge", 0.5205, 0.5266, 0.4412], ["Ge", 0.7515, 0.7526, 0.4438], ["Ge", 0.1305, 0.376, 0.3944], ["Ge", 0.379, 0.1331, 0.3962], ["Ge", 0.1177, 0.8817, 0.3925], ["Ge", 0.3741, 0.6307, 0.396], ["Ge", 0.635, 0.374, 0.4001], ["Ge", 0.8587, 0.1416, 0.3958], ["Ge", 0.6285, 0.8848, 0.3988], ["Ge", 0.8853, 0.6212, 0.4021], ["Ge", 0.9972, 0.2527, 0.3519], ["Ge", 0.2536, 0.0033, 0.3522], ["Ge", 0.9964, 0.7481, 0.3525], ["Ge", 0.2553, 0.5016, 0.3516], ["Ge", 0.5028, 0.2591, 0.3526], ["Ge", 0.7529, 0.002, 0.3518], ["Ge", 0.5035, 0.7554, 0.3535], ["Ge", 0.7558, 0.5025, 0.3547], ["Ge", 0.125, 0.125, 0.3075], ["Ge", 0.375, 0.375, 0.3075], ["Ge", 0.125, 0.625, 0.3075], ["Ge", 0.375, 0.875, 0.3075], ["Ge", 0.625, 0.125, 0.3075], ["Ge", 0.875, 0.375, 0.3075], ["Ge", 0.625, 0.625, 0.3075], ["Ge", 0.875, 0.875, 0.3075], ["Ge", 0.0, 0.0, 0.2636], ["Ge", 0.25, 0.25, 0.2636], ["Ge", 0.0, 0.5, 0.2636], ["Ge", 0.25, 0.75, 0.2636], ["Ge", 0.5, 0.0, 0.2636], ["Ge", 0.75, 0.25, 0.2636], ["Ge", 0.5, 0.5, 0.2636], ["Ge", 0.75, 0.75, 0.2636], ["Ge", 0.125, 0.375, 0.2196], ["Ge", 0.375, 0.125, 0.2196], ["Ge", 0.125, 0.875, 0.2196], ["Ge", 0.375, 0.625, 0.2196], ["Ge", 0.625, 0.375, 0.2196], ["Ge", 0.875, 0.125, 0.2196], ["Ge", 0.625, 0.875, 0.2196], ["Ge", 0.875, 0.625, 0.2196], ["Ge", 0.0, 0.25, 0.1757], ["Ge", 0.25, 0.0, 0.1757], ["Ge", 0.0, 0.75, 0.1757], ["Ge", 0.25, 0.5, 0.1757], ["Ge", 0.5, 0.25, 0.1757], ["Ge", 0.75, 0.0, 0.1757], ["Ge", 0.5, 0.75, 0.1757], ["Ge", 0.75, 0.5, 0.1757], ["Ge", 0.125, 0.125, 0.1318], ["Ge", 0.375, 0.375, 0.1318], ["Ge", 0.125, 0.625, 0.1318], ["Ge", 0.375, 0.875, 0.1318], ["Ge", 0.625, 0.125, 0.1318], ["Ge", 0.875, 0.375, 0.1318], ["Ge", 0.625, 0.625, 0.1318], ["Ge", 0.875, 0.875, 0.1318], ["Ge", 0.9983, 0.9998, 0.0868], ["Ge", 0.2489, 0.2514, 0.0866], ["Ge", 0.003, 0.5044, 0.0881], ["Ge", 0.2557, 0.7385, 0.0864], ["Ge", 0.5066, 0.9969, 0.0897], ["Ge", 0.7484, 0.2475, 0.0869], ["Ge", 0.5083, 0.4927, 0.0865], ["Ge", 0.7529, 0.7477, 0.086], ["Ge", 0.1367, 0.3921, 0.0424], ["Ge", 0.3804, 0.1172, 0.0482], ["Ge", 0.113, 0.8571, 0.0459], ["Ge", 0.3968, 0.6243, 0.0415], ["Ge", 0.6315, 0.3704, 0.0393], ["Ge", 0.8767, 0.1289, 0.042], ["Ge", 0.6237, 0.8775, 0.0418], ["Ge", 0.9037, 0.6476, 0.0436], ["Ge", 0.9844, 0.2859, 0.0045], ["Ge", 0.2695, 0.962, 0.0118], ["Ge", 0.0199, 0.8315, 0.9755], ["Ge", 0.2884, 0.4967, 0.9946], ["Ge", 0.4725, 0.2559, 0.9977], ["Ge", 0.7476, 0.0048, 0.9995], ["Ge", 0.4921, 0.7676, 0.9924], ["Ge", 0.7866, 0.4992, 0.0084], ["O", 0.7584, 0.383, 0.8101], ["O", 0.6325, 0.819, 0.6889], ["O", 0.4968, 0.5264, 0.4964], ["Zr", 0.315, 0.965, 0.8295], ["Zr", 0.0779, 0.1597, 0.7608], ["O", 0.102, 0.6883, 0.609], ["Si", 0.7219, 0.311, 0.8511], ["Si", 0.1329, 0.8345, 0.7549], ["N", 0.4602, 0.0521, 0.4892], ["Si", 0.1219, 0.3453, 0.522], ["O", 0.7932, 0.7936, 0.4928], ["Zr", 0.8233, 0.7451, 0.5548], ["N", 0.2727, 0.6511, 0.6589], ["N", 0.155, 0.8891, 0.6372], ["Si", 0.5022, 0.4496, 0.8789], ["Zr", 0.2515, 0.9957, 0.6739], ["O", 0.9529, 0.9881, 0.4819], ["N", 0.0534, 0.4722, 0.5009], ["Zr", 0.4997, 0.9347, 0.7223], ["O", 0.5846, 0.278, 0.4885], ["O", 0.6851, 0.6282, 0.5403], ["O", 0.4141, 0.3727, 0.7743], ["N", 0.937, 0.2324, 0.7342], ["Si", 0.9075, 0.1253, 0.8558], ["N", 0.7871, 0.7171, 0.753], ["Zr", 0.6139, 0.6655, 0.723], ["N", 0.1887, 0.6708, 0.8644], ["N", 0.2288, 0.0529, 0.9684], ["Zr", 0.6947, 0.2531, 0.5431], ["Zr", 0.4911, 0.6971, 0.819], ["Zr", 0.0104, 0.6581, 0.8962], ["N", 0.9216, 0.9955, 0.8824], ["N", 0.9873, 0.8724, 0.749], ["N", 0.8845, 0.3954, 0.9808], ["Si", 0.2703, 0.4075, 0.772], ["Zr", 0.6119, 0.3845, 0.7755], ["O", 0.7528, 0.0892, 0.5563], ["O", 0.0938, 0.0378, 0.5638], ["Zr", 0.4458, 0.2036, 0.8723], ["N", 0.7377, 0.9834, 0.9467], ["O", 0.4856, 0.6851, 0.6145], ["O", 0.9025, 0.7979, 0.9375], ["Zr", 0.0917, 0.857, 0.5751], ["O", 0.462, 0.9314, 0.5792], ["Zr", 0.9599, 0.1487, 0.6733], ["Si", 0.1058, 0.6153, 0.5145], ["O", 0.3298, 0.8431, 0.4621], ["O", 0.7822, 0.3447, 0.8935], ["N", 0.4826, 0.5871, 0.6905], ["N", 0.0736, 0.4835, 0.9007], ["O", 0.1225, 0.1229, 0.4504], ["O", 0.7209, 0.3747, 0.7271], ["N", 0.0218, 0.6871, 0.6798], ["Zr", 0.7595, 0.7586, 0.8209], ["O", 0.6121, 0.0298, 0.6314], ["O", 0.1166, 0.7514, 0.9406], ["O", 0.2763, 0.1516, 0.9012], ["N", 0.8113, 0.9348, 0.8], ["Zr", 0.9377, 0.3775, 0.9185], ["Zr", 0.5504, 0.8425, 0.6241], ["O", 0.935, 0.7532, 0.8464], ["Si", 0.16, 0.7552, 0.6633], ["Zr", 0.9895, 0.9095, 0.8176], ["Si", 0.8322, 0.9131, 0.9147], ["O", 0.1851, 0.9391, 0.8835], ["O", 0.9927, 0.0993, 0.8154], ["O", 0.7066, 0.6016, 0.9779], ["Zr", 0.2105, 0.5215, 0.5994], ["O", 0.2324, 0.8556, 0.5405], ["Si", 0.9868, 0.6259, 0.6321], ["N", 0.5547, 0.0618, 0.8637], ["N", 0.6019, 0.8503, 0.8223], ["O", 0.8, 0.2112, 0.49], ["O", 0.2524, 0.5026, 0.7358], ["O", 0.2179, 0.5994, 0.5445], ["Zr", 0.3927, 0.1816, 0.7663], ["Zr", 0.642, 0.0274, 0.8055], ["O", 0.3306, 0.1104, 0.5539], ["O", 0.0843, 0.2214, 0.6353], ["N", 0.5273, 0.2321, 0.5677], ["O", 0.7048, 0.8336, 0.5956], ["O", 0.3826, 0.3731, 0.8926], ["N", 0.909, 0.9096, 0.5712], ["Zr", 0.4637, 0.0988, 0.6018], ["N", 0.0178, 0.2445, 0.5414], ["Zr", 0.2768, 0.8113, 0.9105], ["Si", 0.5766, 0.6443, 0.51], ["N", 0.1373, 0.6496, 0.463], ["O", 0.9247, 0.4795, 0.73], ["Zr", 0.5555, 0.897, 0.8878], ["N", 0.2147, 0.2706, 0.7661], ["Si", 0.3448, 0.0829, 0.9386], ["O", 0.3746, 0.4822, 0.6178], ["N", 0.1761, 0.9352, 0.7922], ["O", 0.7734, 0.1706, 0.842], ["Zr", 0.4228, 0.2187, 0.5147], ["Zr", 0.8142, 0.8989, 0.7325], ["Si", 0.863, 0.3559, 0.7156], ["O", 0.6289, 0.648, 0.4584], ["O", 0.8543, 0.9949, 0.6761], ["O", 0.3859, 0.0836, 0.7153], ["O", 0.0291, 0.4881, 0.6247], ["N", 0.3957, 0.8182, 0.8605], ["O", 0.8678, 0.6544, 0.6087], ["O", 0.0388, 0.2393, 0.9548], ["O", 0.8872, 0.149, 0.6137], ["O", 0.3069, 0.1222, 0.633], ["O", 0.985, 0.2191, 0.8823], ["Zr", 0.3877, 0.897, 0.5186], ["Zr", 0.091, 0.087, 0.9225], ["O", 0.6554, 0.9986, 0.7412], ["O", 0.4598, 0.1704, 0.9478], ["Zr", 0.1827, 0.1768, 0.5845], ["O", 0.5799, 0.4964, 0.9167], ["O", 0.5004, 0.7595, 0.5181], ["O", 0.4189, 0.9075, 0.6669], ["O", 0.4304, 0.5572, 0.8567], ["O", 0.3253, 0.6764, 0.7912], ["N", 0.1018, 0.6928, 0.7783], ["Si", 0.411, 0.5978, 0.6438], ["N", 0.1819, 0.3633, 0.5712], ["O", 0.3676, 0.3643, 0.9844], ["O", 0.8563, 0.5699, 0.9077], ["O", 0.0083, 0.9842, 0.9628], ["O", 0.5767, 0.566, 0.7761], ["Zr", 0.9311, 0.0762, 0.534], ["O", 0.3444, 0.8341, 0.9838], ["O", 0.4039, 0.9602, 0.9224], ["O", 0.7992, 0.3594, 0.5745], ["O", 0.5692, 0.2018, 0.779], ["O", 0.0086, 0.7047, 0.535], ["O", 0.2876, 0.5658, 0.9445], ["O", 0.6493, 0.6423, 0.8524], ["O", 0.5439, 0.7572, 0.9396], ["N", 0.2473, 0.2944, 0.4933], ["O", 0.4448, 0.9923, 0.7833], ["Zr", 0.3325, 0.6545, 0.7227], ["Si", 0.2009, 0.6354, 0.8125], ["Zr", 0.959, 0.6484, 0.7381], ["O", 0.112, 0.0789, 0.7059], ["Zr", 0.7877, 0.9953, 0.6118], ["O", 0.4831, 0.7659, 0.749], ["O", 0.2181, 0.4845, 0.8142], ["O", 0.3395, 0.1485, 0.8263], ["N", 0.5716, 0.3365, 0.8524], ["Zr", 0.2451, 0.5023, 0.888], ["N", 0.2221, 0.8172, 0.7132], ["Zr", 0.6896, 0.6323, 0.9179], ["O", 0.8793, 0.3226, 0.6662], ["O", 0.7373, 0.8263, 0.889], ["Zr", 0.9527, 0.3284, 0.6001]]}, "structure_after_r2scan": {"lattice_angstrom": [[11.361, 0.0, 0.0], [0.0, 11.361, 0.0], [0.0, 0.0, 32.329]], "sites_fractional": [["Ge", 0.0054, 0.0204, 0.4342], ["Ge", 0.2241, 0.2332, 0.4398], ["Ge", 0.0439, 0.513, 0.444], ["Ge", 0.228, 0.746, 0.4367], ["Ge", 0.5253, 0.0352, 0.4398], ["Ge", 0.675, 0.1983, 0.451], ["Ge", 0.5168, 0.5203, 0.4396], ["Ge", 0.7459, 0.7449, 0.4433], ["Ge", 0.1281, 0.3744, 0.3939], ["Ge", 0.3777, 0.1299, 0.3962], ["Ge", 0.1149, 0.8747, 0.3907], ["Ge", 0.3699, 0.628, 0.3948], ["Ge", 0.6341, 0.3676, 0.3985], ["Ge", 0.86, 0.1356, 0.3946], ["Ge", 0.6262, 0.8791, 0.3992], ["Ge", 0.881, 0.6165, 0.4024], ["Ge", 0.9955, 0.2506, 0.352], ["Ge", 0.2508, 0.0023, 0.3526], ["Ge", 0.9916, 0.7429, 0.3519], ["Ge", 0.2523, 0.4994, 0.3509], ["Ge", 0.5, 0.2546, 0.352], ["Ge", 0.7488, 0.9991, 0.3518], ["Ge", 0.5019, 0.7528, 0.3534], ["Ge", 0.7535, 0.5002, 0.3543], ["Ge", 0.125, 0.125, 0.3075], ["Ge", 0.375, 0.375, 0.3075], ["Ge", 0.125, 0.625, 0.3075], ["Ge", 0.375, 0.875, 0.3075], ["Ge", 0.625, 0.125, 0.3075], ["Ge", 0.875, 0.375, 0.3075], ["Ge", 0.625, 0.625, 0.3075], ["Ge", 0.875, 0.875, 0.3075], ["Ge", 0.0, 0.0, 0.2636], ["Ge", 0.25, 0.25, 0.2636], ["Ge", 0.0, 0.5, 0.2636], ["Ge", 0.25, 0.75, 0.2636], ["Ge", 0.5, 0.0, 0.2636], ["Ge", 0.75, 0.25, 0.2636], ["Ge", 0.5, 0.5, 0.2636], ["Ge", 0.75, 0.75, 0.2636], ["Ge", 0.125, 0.375, 0.2196], ["Ge", 0.375, 0.125, 0.2196], ["Ge", 0.125, 0.875, 0.2196], ["Ge", 0.375, 0.625, 0.2196], ["Ge", 0.625, 0.375, 0.2196], ["Ge", 0.875, 0.125, 0.2196], ["Ge", 0.625, 0.875, 0.2196], ["Ge", 0.875, 0.625, 0.2196], ["Ge", 0.0, 0.25, 0.1757], ["Ge", 0.25, 0.0, 0.1757], ["Ge", 0.0, 0.75, 0.1757], ["Ge", 0.25, 0.5, 0.1757], ["Ge", 0.5, 0.25, 0.1757], ["Ge", 0.75, 0.0, 0.1757], ["Ge", 0.5, 0.75, 0.1757], ["Ge", 0.75, 0.5, 0.1757], ["Ge", 0.125, 0.125, 0.1318], ["Ge", 0.375, 0.375, 0.1318], ["Ge", 0.125, 0.625, 0.1318], ["Ge", 0.375, 0.875, 0.1318], ["Ge", 0.625, 0.125, 0.1318], ["Ge", 0.875, 0.375, 0.1318], ["Ge", 0.625, 0.625, 0.1318], ["Ge", 0.875, 0.875, 0.1318], ["Ge", 0.9976, 0.9997, 0.0874], ["Ge", 0.2466, 0.2521, 0.0881], ["Ge", 0.0017, 0.5078, 0.0872], ["Ge", 0.2543, 0.7402, 0.0861], ["Ge", 0.5057, 0.9961, 0.0905], ["Ge", 0.7486, 0.2472, 0.0873], ["Ge", 0.507, 0.4939, 0.0869], ["Ge", 0.7549, 0.7468, 0.0855], ["Ge", 0.1339, 0.3894, 0.0426], ["Ge", 0.3781, 0.1191, 0.0509], ["Ge", 0.1188, 0.8665, 0.0452], ["Ge", 0.3926, 0.6228, 0.0412], ["Ge", 0.6308, 0.3707, 0.0407], ["Ge", 0.8771, 0.1282, 0.0421], ["Ge", 0.6213, 0.8762, 0.0417], ["Ge", 0.8997, 0.6463, 0.04], ["Ge", 0.9815, 0.2857, 0.0051], ["Ge", 0.2707, 0.9724, 0.0105], ["Ge", 0.0208, 0.824, 0.9769], ["Ge", 0.2881, 0.4888, 0.9956], ["Ge", 0.4716, 0.2554, 0.0033], ["Ge", 0.7444, 0.0041, 0.999], ["Ge", 0.4881, 0.7674, 0.9932], ["Ge", 0.7825, 0.4951, 0.0082], ["O", 0.7582, 0.3718, 0.8052], ["O", 0.6247, 0.809, 0.6883], ["O", 0.4867, 0.5199, 0.494], ["Zr", 0.3022, 0.9486, 0.8273], ["Zr", 0.062, 0.1562, 0.7586], ["O", 0.0883, 0.6757, 0.6088], ["Si", 0.725, 0.3116, 0.8488], ["Si", 0.118, 0.8154, 0.7541], ["N", 0.4537, 0.0418, 0.4893], ["Si", 0.1097, 0.3347, 0.5216], ["O", 0.7848, 0.7875, 0.4923], ["Zr", 0.8104, 0.7347, 0.5547], ["N", 0.2597, 0.6387, 0.6579], ["N", 0.1417, 0.8755, 0.6362], ["Si", 0.5002, 0.4456, 0.8778], ["Zr", 0.2361, 0.9801, 0.6736], ["O", 0.9562, 0.9844, 0.4831], ["N", 0.0462, 0.4638, 0.4996], ["Zr", 0.4904, 0.9231, 0.7205], ["O", 0.5699, 0.2696, 0.488], ["O", 0.6725, 0.6195, 0.5387], ["O", 0.4018, 0.3557, 0.7776], ["N", 0.921, 0.2242, 0.7321], ["Si", 0.9048, 0.1223, 0.8568], ["N", 0.773, 0.7087, 0.7531], ["Zr", 0.605, 0.6534, 0.7217], ["N", 0.1787, 0.6606, 0.8621], ["N", 0.2399, 0.0591, 0.9651], ["Zr", 0.6794, 0.2404, 0.5435], ["Zr", 0.4835, 0.6904, 0.8186], ["Zr", 0.0109, 0.6577, 0.8953], ["N", 0.9177, 0.9898, 0.8814], ["N", 0.9736, 0.8553, 0.7483], ["N", 0.8814, 0.3923, 0.9804], ["Si", 0.2619, 0.3973, 0.7712], ["Zr", 0.5991, 0.3759, 0.7764], ["O", 0.7367, 0.0762, 0.5564], ["O", 0.0794, 0.0265, 0.5643], ["Zr", 0.4428, 0.2026, 0.8569], ["N", 0.737, 0.9777, 0.9467], ["O", 0.4671, 0.6715, 0.6109], ["O", 0.9048, 0.7974, 0.9373], ["Zr", 0.0791, 0.8456, 0.5744], ["O", 0.4498, 0.9179, 0.5791], ["Zr", 0.9458, 0.1363, 0.6715], ["Si", 0.0969, 0.6061, 0.5147], ["O", 0.3198, 0.8445, 0.4608], ["O", 0.7868, 0.3529, 0.89], ["N", 0.4724, 0.5815, 0.6884], ["N", 0.0727, 0.4827, 0.9028], ["O", 0.1285, 0.1104, 0.4408], ["O", 0.6988, 0.353, 0.7256], ["N", 0.0073, 0.6745, 0.6788], ["Zr", 0.7533, 0.7524, 0.8205], ["O", 0.5964, 0.0153, 0.6317], ["O", 0.1198, 0.7512, 0.9407], ["O", 0.3129, 0.1539, 0.8989], ["N", 0.7998, 0.9293, 0.7978], ["Zr", 0.9389, 0.3745, 0.9185], ["Zr", 0.535, 0.8255, 0.6237], ["O", 0.9303, 0.7501, 0.8443], ["Si", 0.1455, 0.7413, 0.6623], ["Zr", 0.9772, 0.908, 0.8161], ["Si", 0.83, 0.9076, 0.9141], ["O", 0.1916, 0.9453, 0.8848], ["O", 0.9843, 0.0971, 0.8146], ["O", 0.7032, 0.5962, 0.977], ["Zr", 0.1977, 0.5092, 0.5996], ["O", 0.2177, 0.8446, 0.5385], ["Si", 0.9726, 0.6128, 0.6315], ["N", 0.5451, 0.0576, 0.8628], ["N", 0.5935, 0.8441, 0.8225], ["O", 0.785, 0.1951, 0.4901], ["O", 0.2537, 0.4914, 0.7346], ["O", 0.2078, 0.5885, 0.545], ["Zr", 0.3726, 0.1669, 0.763], ["Zr", 0.6319, 0.0176, 0.804], ["O", 0.3178, 0.095, 0.5529], ["O", 0.07, 0.2108, 0.6341], ["N", 0.5122, 0.2192, 0.5674], ["O", 0.6908, 0.8201, 0.5955], ["O", 0.3814, 0.3657, 0.8878], ["N", 0.8952, 0.8973, 0.5709], ["Zr", 0.4505, 0.0856, 0.6023], ["N", 0.0064, 0.2327, 0.5407], ["Zr", 0.2817, 0.8214, 0.9143], ["Si", 0.565, 0.638, 0.5083], ["N", 0.1301, 0.6442, 0.4635], ["O", 0.8963, 0.4708, 0.7248], ["Zr", 0.5525, 0.8934, 0.8881], ["N", 0.2035, 0.2631, 0.7618], ["Si", 0.3662, 0.0886, 0.9386], ["O", 0.3604, 0.4669, 0.6181], ["N", 0.1597, 0.9124, 0.7927], ["O", 0.7712, 0.1687, 0.8435], ["Zr", 0.4086, 0.2054, 0.5143], ["Zr", 0.8013, 0.8887, 0.7316], ["Si", 0.8404, 0.3422, 0.713], ["O", 0.6205, 0.6424, 0.4568], ["O", 0.8414, 0.9837, 0.6746], ["O", 0.377, 0.0718, 0.7119], ["O", 0.0139, 0.475, 0.6241], ["N", 0.3917, 0.8129, 0.8631], ["O", 0.8536, 0.6412, 0.6079], ["O", 0.0395, 0.2373, 0.9558], ["O", 0.8764, 0.1341, 0.6114], ["O", 0.2904, 0.1053, 0.6319], ["O", 0.985, 0.2138, 0.8832], ["Zr", 0.3751, 0.8905, 0.5193], ["Zr", 0.0928, 0.0838, 0.9249], ["O", 0.6429, 0.9945, 0.7398], ["O", 0.4783, 0.1602, 0.9586], ["Zr", 0.1698, 0.1654, 0.5837], ["O", 0.5753, 0.4914, 0.9163], ["O", 0.4879, 0.7529, 0.5152], ["O", 0.405, 0.8891, 0.6664], ["O", 0.4258, 0.5545, 0.8566], ["O", 0.3161, 0.6723, 0.7909], ["N", 0.0933, 0.6695, 0.7744], ["Si", 0.398, 0.5855, 0.6425], ["N", 0.1683, 0.352, 0.5707], ["O", 0.3673, 0.3579, 0.985], ["O", 0.8549, 0.5723, 0.9067], ["O", 0.0154, 0.9801, 0.9639], ["O", 0.5643, 0.5531, 0.775], ["Zr", 0.917, 0.0672, 0.5353], ["O", 0.3406, 0.8354, 0.9852], ["O", 0.4154, 0.9577, 0.9261], ["O", 0.7852, 0.3465, 0.5738], ["O", 0.5424, 0.1881, 0.7868], ["O", 0.997, 0.693, 0.5349], ["O", 0.2861, 0.5545, 0.9454], ["O", 0.6428, 0.6371, 0.8514], ["O", 0.5393, 0.7531, 0.9408], ["N", 0.235, 0.2815, 0.4935], ["O", 0.4287, 0.9764, 0.7804], ["Zr", 0.3231, 0.6473, 0.7217], ["Si", 0.1918, 0.6237, 0.8106], ["Zr", 0.9443, 0.635, 0.7369], ["O", 0.0967, 0.0684, 0.7054], ["Zr", 0.7719, 0.9818, 0.6117], ["O", 0.4766, 0.754, 0.7484], ["O", 0.2114, 0.4734, 0.813], ["O", 0.3123, 0.1293, 0.8211], ["N", 0.576, 0.3422, 0.8491], ["Zr", 0.2442, 0.4985, 0.8881], ["N", 0.2073, 0.8053, 0.712], ["Zr", 0.6868, 0.6266, 0.9174], ["O", 0.8579, 0.3061, 0.6637], ["O", 0.7343, 0.8207, 0.889], ["Zr", 0.9393, 0.3169, 0.5992]]}, "definitions": "The barrier for holes is the channel's valence edge less the insulator's, and that for electrons is the insulator's conduction edge less the channel's. By our own rule, the glass's valence edge passes over one filled level for every 20 anions, which in oxides usually puts it 0.2 to 0.7 eV under the highest, and with nitrogen can put it further. Its conduction edge passes over up to as many empty levels that are spread over fewer than ten atoms.", "run_times": ["r²SCAN and HSE06 on the channel's crystal in our DFT code (8 atoms): 44 s on 16 vCPUs (Intel Xeon).", "melt, quench and vibrations of the glass with PET-MAD, 6 runs (107 atoms): 1,400 to 2,606 s each on 4 vCPUs (AMD EPYC, Intel Xeon).", "r²SCAN relaxation of the glass in our DFT code, 6 runs (107 atoms): 253 to 746 s each on 16 vCPUs (AMD EPYC, Intel Xeon).", "levels of the glass in our DFT code, once with HSE06 and twice with dielectric-dependent PBE0, 6 runs (107 atoms): 296 to 709 s each on 16 vCPUs (Intel Xeon).", "melt and quench of the insulator on the channel with PET-MAD, 10 runs (239 atoms): 594 to 1,401 s each on 16 vCPUs (AMD EPYC, Intel Xeon).", "r²SCAN relaxation of the stack in our DFT code, 10 runs (239 atoms): 313 to 1,068 s each on 16 vCPUs (AMD EPYC, Intel Xeon)."]}